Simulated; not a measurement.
{"title": "A matched pair for the selective deposition of Co: CoCp₂, with no inhibitor, on Cu(111) and on SiOCH", "precursor": "CoCp₂ [bis(cyclopentadienyl)cobalt]", "co-reactant": "H₂ [hydrogen]", "series": ["Selective deposition: each precursor, with no inhibitor, on two surfaces. The first is bare Cu(111), and the second is methylated amorphous SiO₂ (a model of SiOCH), with 2.8 Si–CH₃ and 1.4 OH per nm²", "Selective deposition: CoCp₂ [bis(cyclopentadienyl)cobalt], with no inhibitor, on two surfaces. The first is bare Cu(111), and the second is each member in turn"], "method": "Plane-wave PAW DFT, on periodic slabs. Learned potentials quenched any glass and proposed the poses and paths, and r²SCAN+rVV10 refined the lowest, so it gives the structures, bond lengths and charges. The other functionals' energies are single points on those structures, with hybrids only where the slab has a gap. A lower pose or path may exist, and only a few sorts of first reaction were searched.", "known_errors": "Such calculations failed our test of whether they predict a measured selectivity. A kinetic rule, which we fixed beforehand, turned their energies into a call of growth on one surface, on the other, or with no selectivity. It was right for 22 of 50 published cases (44%), where always saying “no selectivity” is right for 25. Of the 25 selective cases it got 6 and had 3 backwards, and it called 9 of the other 25 selective. Where all the functionals agreed it was right for 19 of 38. On 24 further cases it got 11, as does that same guess. This tests the slabs, the energies and that rule together, and says nothing of any one energy's accuracy. The simpler comparisons of rates that are given here weren't tested themselves, and neither they nor the methods' agreement should be read as a forecast of whether or where a film grows. Each surface is one small, ideal patch, which is taken to stay as it is. A rate is that of the most reactive site that was found, however scarce, so a face with few such sites can seem as reactive as one with many. Steps, grain boundaries, dirt, later reactions, the precursor's decomposition in the gas and the growth of nuclei are left out, so a ratio of first steps' rates isn't a film's selectivity. This method's transition states missed our check against measurements: r²SCAN+rVV10 put 18 of 19, mostly of small molecules on silicon and metals, lower against the gas than experiments do, and was off by 0.38 eV on average (76% of their mean size, or 3.7 decades in a rate at 250 °C), and rev-vdW-DF2 by 0.30 eV (59%). A second check judged r²SCAN+rVV10's mean errors by pass marks that we fixed beforehand. Its measurements are mostly of small molecules, and its desorptions mostly of weakly bound ones, near 200 K. The 55 free-energy barriers to desorption from metals were 22% off, mostly too high, which passes, but is no better than guessing one value for all (rev-vdW-DF2 was 30% off, mostly too low, and misses). Without Au and Ag r²SCAN+rVV10's error is 32%, which would miss. The 31 on bare oxides and graphite were 18% off, which passes (rev-vdW-DF2 was 29% off, and misses). The 20 prefactors of desorption were 1.5 decades off, mostly too high, which only just passes, but is no better than guessing one value for all. The 16 free-energy barriers to a first reaction on metals were 26% off, mostly too low, which misses (rev-vdW-DF2 was 26% off, mostly too low, and misses). The 14 free-energy barriers to a layer's decomposition on metals were 51% off, mostly too high, which misses, and is no better than guessing one value for all (rev-vdW-DF2 was 50% off, and misses). The worst was four times too high, in a perfect layer that left its fragments no free site, and 3 more layers gave no value. The 10 chances that a precursor reacts at a collision were 4.2 decades off, too high in 8, which misses, and is no better than guessing one value for all (rev-vdW-DF2 was 4.0 decades off, too high in 8, and misses). About half of those references are our estimates from the dose that saturates a face, whereas the calculation is for its best site. The 12 chances that H₂ or CH₄ reacts at a collision with a metal were 1.6 decades off, too high in 12, which passes (rev-vdW-DF2 was 1.0 decades off, too high in 10, and passes). The 43 full layers' densities were 27% off, which misses. On metals the outcome was right for 42 of 43 molecules that react on heating, and 18 of 27 that leave whole, which misses. Another 5 of its slowest cases hadn't ended. No rate was checked for a precursor of Mo, Ru or Hf, on a native oxide, or for any precursor on a layer. The SiOCH slab may not be in its lowest form. ", "definitions": "Energies are electronic ones, in eV, with no zero-point term. A binding energy, a top and a reaction energy count from the surface and the molecule apart, and are negative where they lie lower. A reaction's top is its highest saddle, or what stands in for one, and its products may lie higher still. Its barrier is that top above the whole molecule's bound state, as it's given. No barrier was searched between that state and the gas or a path's start, so the desorption barrier is taken as the binding's size. A reaction's values are those of the site where its path was followed, and its product may lie lower at another. A table of the fastest reaction's rates takes each method's own fastest at each temperature. A star marks what is bound to the surface, and ·H a molecule or ligand that has taken up a hydrogen.", "rates": {"about": "Rates are by transition-state theory, from each named method's energies on r²SCAN+rVV10's structures, with a value for each temperature. The spread is the range of the methods' logarithms. rev-vdW-DF2 and optB88-vdW are close kin, so their agreement shows little. Gases are ideal, with their translation, rigid rotation, symmetry number and spin. Calculated vibrations are r²SCAN+rVV10's harmonic ones, of the whole molecule and of the surface's light atoms that it engages. A small imaginary one counts as real, and any under 50 cm⁻¹ is raised to that. Estimated vibrations come from a rule of ours, which turns a gas's rigid motions into soft vibrations and is fitted to calculated ones, so their prefactors are only typical ones. On 919 calculated states, most of them outside that fit, it misses the free energy's thermal part by 12% on average (about 13-fold in a rate at 280 °C), and by far more with bulky ligands, so it's shifted to match a like calculated state where there is one. Where H₂ meets a precursor's fragment, the estimate for a top or an added product is instead the median of the like calculated ones, which misses those by 7% on average. Every site is taken to cover 0.2 nm², to match the calculated one, to ignore its neighbours and to trap each molecule that strikes it while it's empty. Desorption follows from that by detailed balance. “At once” marks a constant over kT/h, about 10¹³ s⁻¹, where this theory fails and no spread is given. A reaction's rate is how fast an unreacted site is converted for good, if that were its only reaction. A product can fall back until its by-product leaves, or until a further step uses it up, which is assumed to take a second. Only the time that a site spends unreacted is counted, so a rate can exceed that step's. An H atom that splits off an arriving molecule on a metal is assumed not to return. The rate includes the wait for a molecule, so it can't exceed the collisions, and methods that all reach that limit may still differ on the barrier. Tunnelling, other conformers and a weakly bound molecule's free gliding are left out, so the spread isn't the whole error. These are single steps on an ideal face, and not rates of growth.", "celsius": [150, 250, 350], "pressures_Pa": {"precursor": 10, "co-reactant": 100}}, "surfaces": {"Cu(111)": {"is": "bare Cu(111)", "work_function_eV": {"r²SCAN+rVV10": 4.93}}, "SiOCH": {"is": "methylated amorphous SiO₂ (a model of SiOCH), with 2.8 Si–CH₃ and 1.4 OH per nm²", "note": "This is one patch of 1.5 nm² of one glass, whose sites differ from each other and from other patches'. It has strained small rings, and hollows about 5 Å deep. Its methyls are all on top, where a real low-k film also has them inside, and often pores.", "slab's_band_edges_from_the_vacuum_eV": {"r²SCAN+rVV10": {"highest_filled": -7.73, "lowest_empty": -1.43}, "HSE06-D3(BJ)": {"highest_filled": -8.57, "lowest_empty": -1.24}}}}, "precursor_on_the_clean_surfaces": {"Cu(111)": {"cell": "0.88 nm², 64 atoms before the gas, 4×4 k-points and 510 eV", "whole_molecule": {"held_by": "no bond or hydrogen bond, going by distances", "shortest_distances_Å": {"its C to the face's Cu": 2.84}, "bader_charge_of_the_bound_molecule_e": 0.29, "binding_energy_eV": {"r²SCAN+rVV10": -1.14, "rev-vdW-DF2": -1.07, "optB88-vdW": -1.14, "spread": "0.07 eV (6%)"}, "vibrations": "calculated", "desorption": {"log10_prefactor_per_second_at_250_C": 17.0, "log10_rate_constant_per_second": {"r²SCAN+rVV10": [4.9, 7.2, 8.8], "rev-vdW-DF2": [5.7, 7.9, 9.3], "optB88-vdW": [4.9, 7.2, 8.8], "spread": [0.8, 0.7, 0.5]}}}, "fastest_reaction_by_r²SCAN+rVV10_at_250_C": {"equation": "CoCp₂ → C₁₀H₉Co* + H*, by C–H scission", "doubts": ["Some of these results are doubtful; see the notes after them."], "sort": "scission of one of its C–H bonds", "lengths_at_its_top_Å": {"C–H, parting": 1.6}, "bader_charge_of_the_gas's_atoms_at_its_end_e": -0.29, "barrier_eV": {"r²SCAN+rVV10": 1.01, "rev-vdW-DF2": 1.07, "optB88-vdW": 1.15, "spread": "0.14 eV (14%)"}, "top_eV": {"r²SCAN+rVV10": -0.13, "rev-vdW-DF2": 0.0, "optB88-vdW": 0.01, "spread": "0.14 eV (108%)"}, "reaction_energy_eV": {"r²SCAN+rVV10": -1.13, "rev-vdW-DF2": -0.85, "optB88-vdW": -0.84, "spread": "0.29 eV (26%)"}, "vibrations": "calculated", "log10_prefactor_per_second_at_250_C": 11.8, "notes_on_the_results": {"doubts": ["By r²SCAN+rVV10 at 250 °C its H could return within a second, so its rate holds only if that H is carried off.", "Its reaction energy is that of a lower form of the product, to which no way was calculated."]}}, "log10_rate_of_the_fastest_reaction_per_site_per_second": {"r²SCAN+rVV10": [0.8, 0.5, 0.2], "rev-vdW-DF2": [-0.6, -0.7, -0.8], "optB88-vdW": [-0.8, -0.8, -0.9], "spread": [1.6, 1.3, 1.1]}, "other_reactions": [{"equation": "CoCp₂ → Co(C₅H₅)* + C₅H₅*", "doubts": ["Some of these results are doubtful; see the notes after them."], "r²SCAN+rVV10": {"top_eV": 0.15, "reaction_energy_eV": -1.71}, "notes_on_the_results": {"doubts": ["Its saddle is DFT's version of a proposed path's top, and wasn't joined to the reactants and the product, so a higher one may lie on the way.", "On its path the molecule comes near its periodic image, so the values include that contact."]}}, {"equation": "CoCp₂ → CoC₅H₅* + C₅H₅*", "no_result": "DFT followed it, but its top, its product or its rate was unsound, so its values are left out. As calculated it wasn't clearly faster than those that are given, though it might be."}]}, "SiOCH": {"cell": "1.45 nm², 109 atoms before the gas, 1×1 k-points and 540 eV", "whole_molecule": {"held_by": "no bond or hydrogen bond, going by distances", "shortest_distances_Å": {"its Co to the face's H": 2.72}, "bader_charge_of_the_bound_molecule_e": 0.03, "binding_energy_eV": {"r²SCAN+rVV10": -0.69, "rev-vdW-DF2": -0.6, "optB88-vdW": -0.83, "HSE06-D3(BJ)": -0.74, "spread": "0.23 eV (33%)"}, "vibrations": "calculated", "desorption": {"log10_prefactor_per_second_at_250_C": 17.1, "log10_rate_constant_per_second": {"r²SCAN+rVV10": [10.3, 11.6, 12.5], "rev-vdW-DF2": [11.4, 12.5, "at once"], "optB88-vdW": [8.7, 10.3, 11.4], "HSE06-D3(BJ)": [9.7, 11.2, 12.1], "spread": [2.7, 2.2, null]}}}, "fastest_reaction_by_r²SCAN+rVV10_at_250_C": {"equation": "O–H* + CoCp₂ → O–Co(C₅H₅)* + CpH", "doubts": ["Some of these results are doubtful; see the notes after them."], "sort": "exchange of its C₅H₅ with the face's O–H", "lengths_at_its_top_Å": {"O–H, parting": 0.97, "H–C, forming": 1.96, "Co–O, forming": 2.51}, "barrier_eV": {"r²SCAN+rVV10": 1.2, "rev-vdW-DF2": 1.19, "optB88-vdW": 1.12, "HSE06-D3(BJ)": 1.1, "spread": "0.10 eV (8%)"}, "top_eV": {"r²SCAN+rVV10": 0.5, "rev-vdW-DF2": 0.58, "optB88-vdW": 0.29, "HSE06-D3(BJ)": 0.36, "spread": "0.29 eV (58%)"}, "reaction_energy_with_the_by_product_in_the_gas_eV": {"r²SCAN+rVV10": 0.81, "rev-vdW-DF2": 1.31, "optB88-vdW": 1.03, "HSE06-D3(BJ)": 0.22, "spread": "1.09 eV (135%)"}, "the_same_with_the_product_settled_to_a_lower_form_which_the_rates_do_not_use_eV": {"r²SCAN+rVV10": 0.68, "rev-vdW-DF2": 1.2, "optB88-vdW": 0.87, "HSE06-D3(BJ)": 0.08, "spread": "1.12 eV (165%)"}, "desorption_barrier_of_the_by_product_eV": {"r²SCAN+rVV10": 1.24, "rev-vdW-DF2": 1.6, "optB88-vdW": 1.68, "HSE06-D3(BJ)": 0.57, "spread": "1.11 eV (90%)"}, "vibrations": "calculated", "log10_prefactor_per_second_at_250_C": 13.0, "notes_on_the_results": {"doubts": ["The total spin changes on its way, and that crossing wasn't calculated."]}}, "log10_rate_of_the_fastest_reaction_per_site_per_second": {"r²SCAN+rVV10": [-6.7, -5.5, -4.6], "rev-vdW-DF2": [-11.0, -8.1, -6.1], "optB88-vdW": [-7.6, -5.4, -3.9], "HSE06-D3(BJ)": [-5.0, -4.1, -3.4], "spread": [6.0, 4.0, 2.7]}}}, "co_reactant_on_the_clean_surface": {"Cu(111)": {"cell": "0.88 nm², 64 atoms before the gas, 4×4 k-points and 510 eV", "whole_molecule": {"held_by": "no bond or hydrogen bond, going by distances", "shortest_distances_Å": {"its H to the face's Cu": 2.99}, "bader_charge_of_the_bound_molecule_e": -0.01, "binding_energy_eV": {"r²SCAN+rVV10": -0.04, "rev-vdW-DF2": -0.04, "optB88-vdW": -0.06, "spread": "0.02 eV"}, "vibrations": "calculated", "desorption": {"log10_prefactor_per_second_at_250_C": 11.4, "log10_rate_constant_per_second": {"r²SCAN+rVV10": [11.9, 11.8, 11.7], "rev-vdW-DF2": [12.0, 11.9, 11.8], "optB88-vdW": [11.8, 11.7, 11.6], "spread": [0.2, 0.2, 0.2]}}}, "fastest_reaction_by_r²SCAN+rVV10_at_250_C": {"equation": "H₂ → H* + H*", "doubts": ["Some of these results are doubtful; see the notes after them."], "sort": "scission of its H–H bond", "lengths_at_its_top_Å": {"H–H, parting": 0.91}, "bader_charge_of_the_gas's_atoms_at_its_end_e": -0.6, "barrier_eV": {"r²SCAN+rVV10": 0.37, "rev-vdW-DF2": 0.57, "optB88-vdW": 0.68, "spread": "0.31 eV (84%)"}, "top_eV": {"r²SCAN+rVV10": 0.33, "rev-vdW-DF2": 0.53, "optB88-vdW": 0.62, "spread": "0.29 eV (88%)"}, "reaction_energy_eV": {"r²SCAN+rVV10": -0.73, "rev-vdW-DF2": -0.38, "optB88-vdW": -0.28, "spread": "0.45 eV (62%)"}, "vibrations": "calculated", "log10_prefactor_per_second_at_250_C": 9.6, "notes_on_the_results": {"doubts": ["By r²SCAN+rVV10 at 250 °C its H could return within a second, so its rate holds only if that H is carried off.", "Its reaction energy is that of a lower form of the product, to which no way was calculated."]}}, "log10_rate_of_the_fastest_reaction_per_site_per_second": {"r²SCAN+rVV10": [0.7, 1.4, 1.8], "rev-vdW-DF2": [-1.7, -0.6, 0.2], "optB88-vdW": [-2.8, -1.5, -0.6], "spread": [3.5, 2.9, 2.4]}}}, "co_reactant_on_what_the_precursor_leaves_at_250_C": {"SiOCH": {"the_fragment": "It's the product of O–H* + CoCp₂ → O–Co(C₅H₅)* + CpH. The fragment is taken as given. By r²SCAN+rVV10 at 250 °C and 10 Pa it forms at 10^-5.5 s⁻¹ for each site. That first reaction has doubts of its own. An atom that is called the face's may be the fragment's.", "cell": "1.45 nm², 119 atoms before the gas, 1×1 k-points and 540 eV", "whole_molecule": {"held_by": "2 bonds between its H and the face's Co", "shortest_distances_Å": {"its H to the face's Co": 1.57}, "its_most_stretched_bond": "H–H, by 17%", "bader_charge_of_the_bound_molecule_e": -0.03, "binding_energy_eV": {"r²SCAN+rVV10": -0.33, "rev-vdW-DF2": -0.73, "optB88-vdW": -0.64, "HSE06-D3(BJ)": 0.18, "ωB97M-V": 0.21, "spread": "0.94 eV (285%)"}, "vibrations": "calculated", "desorption": {"log10_rate_constant_per_second": {"r²SCAN+rVV10": ["at once", "at once", "at once"], "rev-vdW-DF2": [8.4, 9.8, 10.8], "optB88-vdW": [9.5, 10.7, 11.5], "HSE06-D3(BJ)": ["at once", "at once", "at once"], "ωB97M-V": ["at once", "at once", "at once"]}}}, "fastest_reaction_by_r²SCAN+rVV10_at_250_C": {"equation": "Co(C₅H₅)* + H₂ → CoH* + CpH", "doubts": ["Some of these results are doubtful; see the notes after them."], "sort": "transfer of its hydrogen to the fragment's C₅H₅", "lengths_at_its_top_Å": {"H–H, parting": 2.02, "H–C, forming": 1.46, "Co–H, forming": 1.45}, "barrier_eV": {"r²SCAN+rVV10": 0.72, "rev-vdW-DF2": 0.67, "optB88-vdW": 0.7, "HSE06-D3(BJ)": 0.91, "ωB97M-V": 0.99, "spread": "0.32 eV (44%)"}, "top_eV": {"r²SCAN+rVV10": 0.39, "rev-vdW-DF2": -0.06, "optB88-vdW": 0.06, "HSE06-D3(BJ)": 1.09, "ωB97M-V": 1.2, "spread": "1.26 eV (323%)"}, "reaction_energy_with_the_by_product_in_the_gas_eV": {"r²SCAN+rVV10": 2.1, "rev-vdW-DF2": 2.04, "optB88-vdW": 2.08, "HSE06-D3(BJ)": 1.88, "ωB97M-V": 1.95, "spread": "0.22 eV (10%)"}, "desorption_barrier_of_the_by_product_eV": {"r²SCAN+rVV10": 1.85, "rev-vdW-DF2": 2.16, "optB88-vdW": 2.14, "HSE06-D3(BJ)": 1.06, "ωB97M-V": 1.05, "spread": "1.11 eV (60%)"}, "vibrations": "calculated", "log10_prefactor_per_second_at_250_C": 12.1, "notes_on_the_results": {"doubts": ["The total spin changes on its way, and that crossing wasn't calculated."]}}, "log10_rate_of_the_fastest_reaction_per_site_per_second": {"r²SCAN+rVV10": [-14.3, -12.0, -8.8], "rev-vdW-DF2": [-9.8, -9.8, -8.3], "optB88-vdW": [-10.9, -10.7, -8.6], "HSE06-D3(BJ)": [-14.2, -9.9, -7.4], "ωB97M-V": [-15.0, -10.6, -8.1], "spread": [5.2, 2.2, 1.4]}, "other_reactions": [{"equation": "Co(C₅H₅)* + H₂ → CoH(C₅H₅)* + H*, with that H on an atom that held the fragment", "doubts": ["Some of these results are doubtful; see the notes after them."], "r²SCAN+rVV10": {"top_eV": 0.53, "reaction_energy_eV": 0.25}, "notes_on_the_results": {"doubts": ["At 250 °C its product mostly falls back.", "The total spin changes on its way, and that crossing wasn't calculated.", "Its reaction energy is that of a lower form of the product, to which no way was calculated."]}}]}}, "comparison": {"about": "These are calculated steps on ideal slabs, and no forecast of whether or where a film grows, even where the methods agree. A rule that we built on such steps called 22 of 50 published cases of selective deposition rightly (44%), where always saying “no selectivity” gets 25. What follows comes from the same states as the rates above. The precursor's uptake is how often an empty site gains it for at least a second. Where the bound molecule stays that long, every collision is assumed to count, less any that a calculated saddle before that state turns back. Otherwise it's the collisions times the chance of its likeliest reaction that leaves its central atom there. It has a range where a product can fall back or carry that atom off, or where the whole molecule, if it ignored its neighbours, would fill most sites but leaves within a second, as the further step that uses that state up takes a second or no time. Where r²SCAN+rVV10 has a by-product leave within that second, its calculated exit is the further step, and gives no range.", "log10_of_the_precursor's_uptake_on_Cu(111)_over_that_on_SiOCH": {"r²SCAN+rVV10": [7.7, 6.0, 4.8], "rev-vdW-DF2": [10.5, 7.4, 5.4], "optB88-vdW": [6.9, 4.5, 3.0], "spread": [3.6, 2.9, 2.4]}, "at_250_C": "By r²SCAN+rVV10, on Cu(111) the precursor is taken up by reacting (CoCp₂ → C₁₀H₉Co* + H*, by C–H scission), at about 10^1 s⁻¹. On Cu(111) that holds only if the H that it loses doesn't return. On SiOCH the precursor is taken up by reacting (O–H* + CoCp₂ → O–Co(C₅H₅)* + CpH), at about 10^-5 s⁻¹. Its calculated uptake is at least tenfold faster on Cu(111) by all 3 methods."}, "run_times": {"about": "Measured hours of all the calculations that this pair draws on, most of which other records share. A card is a GPU.", "programs": ["dft", "dft", "PET-MAD-S 1.6.0", "dft-python", "simple-dftd3 1.7"], "r²SCAN+rVV10": {"core_hours": 1614.61, "card_hours": 0.27}, "rev-vdW-DF2": {"core_hours": 52.52}, "optB88-vdW": {"core_hours": 51.53}, "HSE06-D3(BJ)": {"core_hours": 71.07}, "ωB97M-V": {"core_hours": 203.43}, "searches, and other runs": {"core_hours": 207.66, "card_hours": 0.1}}}